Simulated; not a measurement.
{"formula": "Y4RhIr2", "space_group": "R-3m", "property": "relaxed structure and formation energy", "method": {"name": "r²SCAN", "program": "our DFT code", "known_error": "On alloys and other crystals with few anions or none in our tests, it missed measured formation enthalpies by 0.05 eV per atom and volumes by 1.5% on average. Its competing phases and elements may have used one too. Put on one zero, their energies agreed within 0.13 meV per atom in nine of ten, but about one magnetic run in fifty ended in another state."}, "notes": ["A learned potential took the relaxation's first steps, and DFT finished it. No distortion of lower symmetry was looked for, except any that an order of spins or orbitals brings, so the crystal may be unstable against one.", "The values with spin–orbit coupling rest on a further run, with no atom moved. All the others leave it out. In our tests on six compounds, our DFT code and VASP differed by 0.01 eV per atom on average in the coupling's effect on the formation energy.", "The hull is built from a list of measured and predicted phases of these elements, in the same method. Most of those were relaxed by a learned potential and then loosely by DFT, which in a few left the potential's cell as it was.", "In our tests the cohesive energies of 22 transition metals missed by 0.4 eV per atom on average, and a compound carries its elements' errors in proportion.", "The states at the Fermi level are averaged over about 0.1 eV.", "A label such as Y1 counts that element's sites, in the structure's order.", "The formation energy is relative to hcp Y (ferromagnetic in r²SCAN, unlike the real metal; the moments lower it by about 40 meV per atom), fcc Rh and fcc Ir.", "Our list of phases has no other structure of this formula, so none was compared."], "structure": {"cell": {"a": 4.802, "c": 23.571}, "sites": [["Y", "6c", 0, 0, 0.1257], ["Y", "6c", 0, 0, 0.3763], ["Rh", "3a", 0, 0, 0], ["Ir", "6c", 0, 0, 0.2503]], "relaxed_in": "r²SCAN", "before_relaxation": {"source": "a calculated one from the Alexandria database", "space_group": "R-3m", "cell": {"a": 4.828, "c": 23.737}, "sites": [["Y", "6c", 0, 0, 0.1258], ["Y", "6c", 0, 0, 0.3765], ["Rh", "3a", 0, 0, 0], ["Ir", "6c", 0, 0, 0.2502]]}}, "values": {"formation_energy_eV_per_atom": -0.87, "energy_above_hull_meV_per_atom": 0, "cohesive_energy_eV_per_atom": 6.04, "band_gap_eV": 0.0, "states_at_fermi_level_per_eV_per_atom": 0.43, "unenhanced_sommerfeld_coefficient_mJ_per_K2_per_mol_of_atoms": 1.01, "density_g_per_cm3": 8.92, "volume_Å3_per_atom": 22.42, "magnetic_order": "none", "formation_energy_with_spin_orbit_eV_per_atom": -0.853, "band_gap_with_spin_orbit_eV": 0.0, "states_at_fermi_level_with_spin_orbit_per_eV_per_atom": 0.44, "dimensions_of_bonding": 3, "is_polar": false, "nearest_neighbours_Å": {"Y–Ir": 2.93, "Y–Rh": 2.95}, "neighbours": {"Y1": "4 Ir (1 at 2.94 and 3 at 2.95 Å), 1 Rh at 2.96 Å and 6 Y (3 at 3.38 and 3 at 3.39 Å)", "Y2": "4 Ir (3 at 2.93 and 1 at 2.97 Å), 3 Rh at 2.95 Å and 6 Y (3 at 3.39 and 3 at 3.43 Å)", "Rh": "8 Y (6 at 2.95 and 2 at 2.96 Å) and 6 Ir at 3.39 Å", "Ir": "8 Y at 2.93 to 2.97 Å and 3 Rh at 3.39 Å"}, "lowest_mixture_of_other_formulas": [{"formula": "Y5Ir3", "space_group": "P4/ncc", "share_of_atoms": 0.571, "formation_energy_eV_per_atom": -0.832, "structure_is_from": "the Materials Project"}, {"formula": "Y3Rh2Ir", "space_group": "P-3m1", "share_of_atoms": 0.429, "formation_energy_eV_per_atom": -0.886, "structure_is_from": "Alexandria"}], "energy_above_that_mixture_meV_per_atom": -15}, "notes_on_the_results": {"notes": ["The relaxed crystal is itself among the listed phases, one from Alexandria.", "No lower state came from starting with parallel spins."]}, "run_times": {"relaxation_and_ground_state": ["The learned potential PET-MAD, first guess at the structure, which DFT may not use (7 atoms): 11 s on 4 vCPUs (AMD EPYC).", "Our DFT code, r²SCAN single point, 5 runs (7 atoms): from 9 s (242 k-points, light settings) to 14 s (242 k-points, spin-polarised, light settings) on 4 vCPUs (AMD EPYC), summing to 60 s.", "Our DFT code, r²SCAN relaxation (7 atoms, 256 k-points, 4 steps): 16 s on 4 vCPUs (AMD EPYC).", "Our DFT code, r²SCAN single point with band energies (7 atoms, 256 k-points, bands at 154 k-points): 21 s on 4 vCPUs (AMD EPYC).", "Our DFT code, r²SCAN single point with density of states (7 atoms, 108 k-points, 864-point k-mesh for the density of states): 11 s on 4 vCPUs (AMD EPYC).", "Our DFT code, r²SCAN+SOC single point with density of states (7 atoms, 108 k-points, 864-point k-mesh for the density of states): 13 s on 16 vCPUs (AMD EPYC).", "Together these used 11 vCPU-minutes."]}}